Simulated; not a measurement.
{"material": "perovskite BaTiO₃ with 3 Zr for Ti in 8 formula units, with its cations in a quasi-random order, stress-free", "wanted": "its permittivity, soft modes and gap, as a capacitor's dielectric", "series": ["perovskite ATiO₃ with 3 Zr for Ti in 8 formula units, with its cations in a quasi-random order, stress-free: A changes", "perovskite BaTiO₃ with n times 1 Zr for Ti, with its cations in a quasi-random order, stress-free: the share changes", "perovskite BaTiO₃ with 3 M for Ti in 8 formula units, with its cations in a quasi-random order, stress-free: M changes"], "method": "Plane-wave PAW DFT in VASP 6.6.1 (a patched build, r10), at 0 K and without spin, in a neutral periodic cell, Ba₈Ti₅Zr₃O₂₄. It has a cutoff of 600 eV, mostly the GW potentials, a correction for Pulay stress, and 8 k-points, moved a quarter of a step off Γ. Its cations' order is the one in that cell whose pair correlations are nearest to a random alloy's. The learned potential PET-MAD searched for distortions from 34 shaken starts, and PBEsol relaxed its lowest 3 minima and went on from the lowest. As the cell repeats, its added Zr atoms form endless sheets of sites under 4 Å apart. Each functional relaxed the atoms and the lattice itself, and went on downhill wherever a vibration at Γ was unstable, alone or with a strain, whose stiffness was taken from the learned potential. So only distortions with this cell's period were tried. Force constants are by central differences: along all 117 directions in PBEsol, and along the soft and polar ones (17 in r²SCAN+rVV10 and 18 in the LDA) in the others, with PBEsol's between the rest. Optical permittivities and Born charges are by perturbation theory, which VASP doesn't have for meta-GGAs. So each permittivity that is labelled r²SCAN+rVV10 has that functional's structure and forces, but PBEsol's optical part and Born charges on that structure. For fields of 1 MV/cm, the atoms are relaxed at fixed strain under the field's forces on their zero-field Born charges, with the symmetry that the field leaves. Gaps are on a finer mesh through Γ. A hybrid's is for the r²SCAN+rVV10 structure, as PBEsol's gap there plus the hybrid's change from it on a coarse mesh. The dielectric-dependent hybrid is PBE0 with its share of exact exchange set to 1 over PBEsol's mean optical permittivity there.", "definitions": "Permittivities are relative and at fixed strain, for one domain with classical ions at 0 K, and have no part from moving walls, hopping defects or carriers. a, b and c are the conventional axes of the ideal perovskite structure, as this cell deforms them. Where it shears them, values along a, b and c are along the three perpendicular directions that lie nearest to them. A mean is a third of the trace. A numerical range is for every force constant being 0.1 eV/Å² stiffer or softer, and a permittivity is given as over a value where a direction that carries a dipole is too flat to resolve. The permittivity between two fields is the change in electric displacement over the change in field, each applied to the relaxed cell. An axis's soft mode is the lowest transverse vibration that gives at least a tenth of the ions' permittivity along it, or else the one that gives most. Where several give about a tenth, a slight change in the forces can change which that is. A negative frequency is an imaginary one. A polar distortion is one that allows a polarisation which the ions on their ideal sites wouldn't, and may be only a dopant's off-centring. Shifts are from the nearest ideal sites, less the anions' mean shift. Their polarisation has no part from the electrons, and includes that of the atoms that move around a dopant or vacancy, which isn't ferroelectricity. Space groups hold within 0.012 Å, and coordinations are Hoppe's effective ones. A cell's framework is the bonds of the cations on Ti's sites, up to 1.3 times each one's mean length. The cell counts as its phase while it keeps most of the ideal framework's bonds, gains few others, and keeps roughly its shape, so it may be tilted, distorted, or rebuilt around a dopant.", "known_errors": ["Against measurements, where the first method is judged by marks that were set beforehand. In these checks alone, a cell with any polar distortion counts as having a 1/ε of 0, since none of the measured crystals is ferroelectric.", "1/ε of titanates and KTaO₃ at room temperature, in r²SCAN+rVV10, PBEsol and the LDA: 5 values are off by a mean 46%, 61% and 32%, or with signs −43%, −61% and −12% (mark 20%). That misses. Scored again afterwards, with each polar cell's own permittivity: 5 values are off by a mean 36%, 42% and 32%, or with signs −33%, −41% and −12%.", "1/ε of rutile, titanates and BaZrO₃ under 50 K, in r²SCAN+rVV10, PBEsol and the LDA: 6 values are off by a mean 32%, 49% and 31%, or with signs −27%, −49% and −2.7% (mark 20%). That misses.", "1/ε between undoped oxides or their axes, in r²SCAN+rVV10, PBEsol and the LDA: 20 changes are off by 23%, 24% and 26% of their mean size (mark 50%); the sign is right in 20, 20 and 20 of 20 (mark 80%). That passes. Scored again afterwards, with each polar cell's own permittivity: 20 changes are off by 24%, 26% and 26% of their mean size; the sign is right in 20, 19 and 20 of 20.", "1/ε with doping or alloying, in rutile, perovskites and MgO, where Al in rutile has only a sign, in r²SCAN+rVV10, PBEsol and the LDA: 7 changes are off by 132%, 122% and 136% of their mean size (mark 50%); the sign is right in 8, 5 and 7 of 10 (mark 80%). That misses. Scored again afterwards, with each polar cell's own permittivity: 7 changes are off by 62%, 72% and 63% of their mean size; the sign is right in 8, 6 and 7 of 10.", "Whether a crystal, alloy or strained film is ferroelectric when cold, in r²SCAN+rVV10, PBEsol and the LDA: it's right in 17, 15 and 17 of 19 (mark 80%). That passes.", "SrTiO₃'s permittivity between ±1 MV/cm at room temperature, from a fit that is probably extrapolated, and which of two directions in rutile a field lowers more, in r²SCAN+rVV10, PBEsol and the LDA: 1 value is off by 39%, 54% and 17%, or with signs 39%, 54% and 17% (mark 30%); the sign is right in 1, 1 and 1 of 1 (mark 100%). That misses.", "Undoped oxides' soft modes at room temperature, in r²SCAN+rVV10, PBEsol and the LDA: 11 values are off by a mean 17%, 27% and 15%, or with signs −14%, −27% and −9% (mark 15%). That misses.", "Undoped oxides' lattice constants at room temperature, in r²SCAN+rVV10, PBEsol and the LDA: 12 values are off by a mean 0.2%, 0.3% and 1.2%, or with signs −0.2%, −0.3% and −1.2% (mark 0.5%). That passes.", "Undoped oxides' optical permittivity, which for the first method is PBEsol's on its structure, in r²SCAN+rVV10, PBEsol and the LDA: 7 values are off by a mean 15%, 16% and 15%, or with signs 15%, 16% and 15% (mark 10%). That misses.", "Undoped oxides' gaps, mostly optical ones, in HSE06, the dielectric-dependent hybrid, r²SCAN+rVV10, PBEsol and the LDA: 18 values are off by a mean 8%, 6%, 29%, 42% and 40%, or with signs −2.6%, 3.0%, −29%, −42% and −40% (mark 10%); 11 changes are off by 38%, 20%, 38%, 48% and 43% of their mean size (mark 50%); the sign is right in 10, 11, 10, 9 and 10 of 11 (mark 80%). That passes.", "A ferroelectric cell's permittivity is that of one frozen domain. So a dopant or strain that makes it more polar can lower it here, and yet raise it at room temperature, by bringing the Curie point nearer. No such permittivity has a check against measurements.", "A finer k-mesh moved a soft mode's force constant by up to 0.1 eV/Å² in rutile, anatase and SrTiO₃, which is about 3% of a permittivity of 100, and 30% of one of 1,000. Equivalent axes can differ by as much. Four cases were repeated whole on finer meshes, which moved their gaps by under 1%.", "In the first 63 repeats in Quantum ESPRESSO, with other potentials, PBEsol's 1/ε differed by a median 3%. Soft crystals differed more: KTaO₃'s permittivity was about 330 here and 2,500 there, and BaO's 109 and 75.", "A doped cell is one arrangement, and not an average over them. So the arrangement, and the cell's shape, can decide the sign of a change, and of a trend with the share.", "The learned potential slightly favours polar forms. Of the first 135 cells that were searched again from another seed, two ended lower, by 1 and 4 meV per formula unit. "], "doubts": ["Some of these results are doubtful; see the notes after them."], "static_permittivity_along_a_b_c": {"r²SCAN+rVV10": [46.2, 46.2, 51.3], "PBEsol": [51.4, 51.4, 60.1], "LDA": [51.8, 51.8, 62.6]}, "mean_static_permittivity": {"r²SCAN+rVV10": 47.9, "PBEsol": 54.3, "LDA": 55.4}, "principal_static_permittivities": {"r²SCAN+rVV10": [41.3, 50.3, 52.2], "PBEsol": [45.1, 56.6, 61.0], "LDA": [45.6, 57.1, 63.4]}, "optical_permittivity_along_a_b_c": {"PBEsol on the r²SCAN+rVV10 structure": [5.35, 5.35, 5.49], "PBEsol": [5.36, 5.36, 5.51], "LDA": [5.44, 5.44, 5.57]}, "along c (the most polarisable axis in PBEsol)": {"static_permittivity's_numerical_range": {"r²SCAN+rVV10": [50.0, 52.7], "PBEsol": [58.0, 62.4], "LDA": [60.2, 65.3]}, "permittivity_between_fields_of_±1_MV_per_cm": {"r²SCAN+rVV10": 50.6, "PBEsol": 59.2, "LDA": 61.9}, "polarisation_gained_in_each_field_uC_per_cm2": {"r²SCAN+rVV10": [4.3, 4.49], "PBEsol": [4.96, 5.34], "LDA": [5.11, 5.68]}, "energy_stored_in_each_field_J_per_cm3": {"r²SCAN+rVV10": [2.11, 2.23], "PBEsol": [2.41, 2.68], "LDA": [2.49, 2.87]}}, "soft_mode_along_a_b_c_per_cm": {"r²SCAN+rVV10": [125, 125, 148], "PBEsol": [116, 116, 130], "LDA": [119, 119, 131]}, "its_share_of_the_ions'_permittivity": {"r²SCAN+rVV10": [0.12, 0.12, 0.37], "PBEsol": [0.25, 0.25, 0.44], "LDA": [0.25, 0.25, 0.54]}, "the_cell's_lowest_and_highest_optical_vibration_per_cm": {"PBEsol": [72, 827]}, "gap_eV": {"r²SCAN+rVV10": 3.01, "PBEsol": 2.58, "LDA": 2.51, "HSE06": 4.13, "dielectric-dependent hybrid": 4.28}, "dielectric-dependent_hybrid's_share_of_exact_exchange": 0.185, "space_group": {"r²SCAN+rVV10": "Cm, with a polar distortion", "PBEsol": "Cm, with a polar distortion", "LDA": "Cm, with a polar distortion"}, "a_b_c_A": {"r²SCAN+rVV10": [4.105, 4.105, 4.049], "PBEsol": [4.092, 4.092, 4.034], "LDA": [4.052, 4.052, 4.002]}, "angles_deg": {"r²SCAN+rVV10": [89.9, 90.1, 90.2], "PBEsol": [89.9, 90.1, 90.3], "LDA": [90.0, 90.0, 90.2]}, "volume_per_formula_unit_A3": {"r²SCAN+rVV10": 68.22, "PBEsol": 67.55, "LDA": 65.72}, "mean_polar_shift_of_Ti_along_a_b_c_A": {"r²SCAN+rVV10": [-0.13, 0.13, 0.054], "PBEsol": [-0.133, 0.133, 0.054], "LDA": [-0.118, 0.118, 0.048]}, "polarisation_of_the_ions'_shifts_by_formal_charges_uC_per_cm2": {"r²SCAN+rVV10": 17.4, "PBEsol": 18.5, "LDA": 16.7}, "mean_angle_at_the_anions_that_join_octahedra_deg": {"r²SCAN+rVV10": 173.7, "PBEsol": 173.4, "LDA": 174.1}, "what_explains_them_in_r²SCAN+rVV10": {"by_element": {"Ba": {"mean_bond_A": 2.884, "shortest_bond_A": 2.784, "coordination": 11.8, "largest_shift_A": 0.13, "mean_PBEsol_born_charge_along_a_b_c_e": [2.79, 2.79, 2.75]}, "Zr": {"mean_bond_A": 2.085, "shortest_bond_A": 2.036, "coordination": 5.9, "largest_shift_A": 0.06, "mean_PBEsol_born_charge_along_a_b_c_e": [6.41, 6.41, 6.59]}, "Ti": {"mean_bond_A": 1.932, "shortest_bond_A": 1.838, "coordination": 4.8, "largest_shift_A": 0.23, "mean_PBEsol_born_charge_along_a_b_c_e": [5.58, 5.58, 6.01]}, "O": {"largest_shift_A": 0.11, "mean_PBEsol_born_charge_along_a_b_c_e": [-2.89, -2.89, -2.99]}}, "framework's_bonds": {"ideal": 48, "lost": 0, "new": 0}, "valence_edge": {"over_the_mean_potential_at_the_oxygen_cores_eV": 121.93, "elements'_shares": {"O": 0.99}}, "conduction_edge": {"over_the_mean_potential_at_the_oxygen_cores_eV": 124.94, "elements'_shares": {"Ti": 0.79, "Zr": 0.11, "O": 0.08}}}, "changes": {"from": "perovskite BaTiO₃, stress-free", "1000 over the mean static permittivity": {"r²SCAN+rVV10": 0.4, "PBEsol": 0.5, "LDA": 6.9, "methods_agree_on_the_sign": "too close to tell"}, "the permittivity between fields of ±1 MV/cm along the most polarisable axis": {"r²SCAN+rVV10": -2.8, "PBEsol": -7.2, "LDA": -197.1, "methods_agree_on_the_sign": "yes"}, "the gap, in eV": {"r²SCAN+rVV10": 0.26, "PBEsol": 0.26, "LDA": 0.38, "HSE06": 0.26, "dielectric-dependent hybrid": 0.4, "methods_agree_on_the_sign": "yes"}}, "r²SCAN+rVV10_structure": {"cell_A": [[8.209, -0.018, -0.004], [-0.018, 8.209, 0.004], [-0.004, 0.004, 8.098]], "fractional_positions": {"Ba": "0.9991 0.0009 0.9948; 0.9989 0.0011 0.5089; 0.9993 0.5066 0.9953; 0.9981 0.5052 0.5074; 0.4934 0.0007 0.9953; 0.4948 0.0019 0.5074; 0.4930 0.5070 0.9957; 0.4946 0.5054 0.5061", "Zr": "0.2497 0.2523 0.2502; 0.7501 0.2499 0.2505; 0.7477 0.7503 0.2502", "Ti": "0.2360 0.2649 0.7501; 0.2473 0.7527 0.2644; 0.2375 0.7625 0.7601; 0.7340 0.2660 0.7511; 0.7351 0.7640 0.7501", "O": "0.2550 0.2460 0.9890; 0.0017 0.2486 0.2499; 0.2505 0.9897 0.2479; 0.2551 0.2458 0.5098; 0.0126 0.2487 0.7499; 0.2526 0.9885 0.7477; 0.2527 0.7473 0.9879; 0.0103 0.7495 0.2479; 0.2503 0.5074 0.2478; 0.2525 0.7475 0.4947; 0.0115 0.7474 0.7477; 0.2524 0.4920 0.7476; 0.7554 0.2446 0.9889; 0.5002 0.2487 0.2498; 0.7514 0.9983 0.2499; 0.7550 0.2450 0.5116; 0.5095 0.2488 0.7502; 0.7513 0.9874 0.7499; 0.7540 0.7450 0.9890; 0.4926 0.7497 0.2478; 0.7513 0.4998 0.2498; 0.7542 0.7449 0.5098; 0.5080 0.7476 0.7476; 0.7512 0.4905 0.7502"}}, "notes_on_the_results": {"doubts": ["In r²SCAN+rVV10, PBEsol and the LDA the cell is polar, so its permittivity may be a frozen ferroelectric's, and far from that at room temperature."]}, "run_times": ["a search with the learned potential PET-MAD, 3 runs (20 to 40 atoms): 70 to 165 s each on 16 vCPUs (AMD EPYC, Intel Xeon).", "PBEsol relaxation in VASP, 4 runs (40 atoms): 224 to 431 s each on 32 vCPUs (AMD EPYC, Intel Xeon).", "PBEsol forces on displaced atoms in VASP, 8 runs (40 atoms): 1,112 to 2,767 s each on 32 vCPUs (AMD EPYC, Intel Xeon).", "r²SCAN+rVV10 relaxation in VASP, 2 runs (40 atoms): 822 to 1,268 s each on 32 vCPUs (Intel Xeon).", "PBEsol permittivity and Born charges by perturbation theory in VASP, 2 runs (40 atoms): 2,559 to 3,963 s each on 32 vCPUs (AMD EPYC).", "r²SCAN+rVV10 forces on displaced atoms in VASP, 5 runs (40 atoms): 827 to 1,560 s each on 32 vCPUs (AMD EPYC, Intel Xeon).", "r²SCAN+rVV10 relaxation under constant forces in VASP, 2 runs (40 atoms): 1,066 to 1,500 s each on 32 vCPUs (AMD EPYC).", "r²SCAN+rVV10 levels on a fine mesh in VASP (40 atoms): 891 s on 32 vCPUs (AMD EPYC).", "PBEsol relaxation under constant forces in VASP, 2 runs (40 atoms): 379 to 448 s each on 32 vCPUs (AMD EPYC).", "PBEsol levels on a fine mesh in VASP, 2 runs (40 atoms): 614 to 829 s each on 32 vCPUs (AMD EPYC, Intel Xeon).", "LDA relaxation in VASP (40 atoms): 401 s on 32 vCPUs (AMD EPYC).", "LDA forces on displaced atoms in VASP, 3 runs (40 atoms): 418 to 701 s each on 32 vCPUs (Intel Xeon).", "LDA permittivity and Born charges by perturbation theory in VASP (40 atoms): 3,448 s on 32 vCPUs (AMD EPYC).", "LDA relaxation under constant forces in VASP, 2 runs (40 atoms): 606 to 910 s each on 32 vCPUs (AMD EPYC, Intel Xeon).", "LDA levels on a fine mesh in VASP (40 atoms): 731 s on 32 vCPUs (AMD EPYC).", "HSE06 single point in VASP, 3 runs (20 to 40 atoms): 317 to 816 s each on 32 vCPUs (AMD EPYC).", "dielectric-dependent hybrid single point in VASP (40 atoms): 832 s on 32 vCPUs (Intel Xeon).", "PBEsol relaxation in VASP, 8 runs (20 atoms): 161 to 1,376 s each on 16 vCPUs (AMD EPYC, Intel Xeon).", "PBEsol forces on displaced atoms in VASP, 3 runs (20 atoms): 767 to 1,087 s each on 16 vCPUs (AMD EPYC).", "r²SCAN+rVV10 relaxation in VASP, 3 runs (20 atoms): 628 to 1,271 s each on 16 vCPUs (AMD EPYC, Intel Xeon).", "PBEsol permittivity and Born charges by perturbation theory in VASP, 2 runs (20 atoms): 784 to 1,120 s each on 16 vCPUs (AMD EPYC, Intel Xeon).", "r²SCAN+rVV10 forces on displaced atoms in VASP, 4 runs (20 atoms): 716 to 1,099 s each on 16 vCPUs (AMD EPYC).", "LDA relaxation in VASP, 2 runs (20 atoms): 174 to 296 s each on 16 vCPUs (AMD EPYC, Intel Xeon).", "LDA forces on displaced atoms in VASP, 2 runs (20 atoms): 508 to 547 s each on 16 vCPUs (AMD EPYC).", "PBEsol levels on a fine mesh in VASP, 2 runs (20 atoms): 147 to 291 s each on 16 vCPUs (AMD EPYC, Intel Xeon)."]}